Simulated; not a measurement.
{"formula": "CaAu2F12", "space_group": "P-4m2", "property": "Seebeck coefficient against doping and temperature", "of": {"carriers": "electrons"}, "method": {"name": "Boltzmann equation at a constant relaxation time, on HSE06's bands with spin–orbit coupling, as our own script fitted them to its levels and r²SCAN's", "program": "The DFT code and BoltzTraP2 26.3.1"}, "notes": ["BoltzTraP2 interpolated the bands from 42 k-points that symmetry leaves distinct, and misses further points near the edges by about 1 meV.", "Each mass is that of one parabolic band with as many electrons and the same conductivity or Seebeck coefficient.", "The values without an axis are for grains of all orientations side by side.", "While one sign of carrier conducts, the coefficient depends on how the relaxation time changes with energy, and not on its length. The second set of values has scattering in proportion to the density of states, which in doped crystals missed measurements by more, nearly always falling short, and sometimes had the wrong sign.", "The highest power factor is sought among the dopings of 10¹⁷ to 10²¹ per cm³ that give the coefficient the carriers' own sign, and leave the Fermi level within 0.5 eV of the gap.", "Doping only moves the Fermi level in the static crystal's bands, which is crude at 10²¹ per cm³. Phonon drag and polarons are left out, and whether the crystal can be so doped or so heated isn't calculated.", "The remaining notes are on the crystal's structure and ground state.", "A real form can lie above another if it is made at high pressure or temperature. DFT can also misrank two forms, as r²SCAN puts rutile above anatase, and hcp Co above bcc.", "In our tests on compounds of Rh, Ir, Pd, Pt or Au with oxygen or a halogen, the gap in r²SCAN+rVV10 was typically 30 to 50% narrower than HSE06's, which may itself be too wide."], "caution": "Some of these results are doubtful; see the notes after them.", "structure": {"cell": {"a": 6.015, "c": 6.465}, "sites": [["Ca", "1a", 0, 0, 0], ["Au", "2g", 0, 0.5, 0.2391], ["F", "2g", 0, 0.5, 0.5316], ["F", "2g", 0, 0.5, 0.9435], ["F", "8l", 0.2066, 0.2579, 0.2282]], "relaxed_in": "r²SCAN+rVV10", "starting_structure": "a calculated one from the Materials Project"}, "values": {"net_doping_per_cm3": [1e+18, 1e+19, 1e+20, 1e+21], "seebeck_coefficient_microvolt_per_K": {"300 K": [-574, -377, -199, -82], "600 K": [-700, -502, -309, -141], "900 K": [-761, -562, -366, -179]}, "seebeck_coefficient_with_scattering_by_density_of_states_microvolt_per_K": {"300 K": [-490, -294, -115, -9], "600 K": [-602, -404, -211, -51], "900 K": [-675, -477, -281, -104]}, "seebeck_coefficient_by_axis_microvolt_per_K": {"a": {"300 K": [-579, -383, -206, -92], "600 K": [-711, -513, -320, -151], "900 K": [-768, -570, -373, -184]}, "c": {"300 K": [-562, -366, -185, -55], "600 K": [-672, -474, -281, -111], "900 K": [-739, -540, -344, -161]}}, "conductivity_over_relaxation_time_1e18_per_ohm_m_s": {"300 K": [0.015, 0.15, 1.4, 10], "600 K": [0.011, 0.1, 1.0, 8.0], "900 K": [0.0072, 0.072, 0.71, 6.0]}, "conductivity_over_relaxation_time_by_axis_1e18_per_ohm_m_s": {"a": {"300 K": [0.015, 0.15, 1.4, 11], "600 K": [0.011, 0.11, 1.1, 9.1], "900 K": [0.008, 0.08, 0.79, 6.9]}, "c": {"300 K": [0.016, 0.15, 1.4, 8.3], "600 K": [0.0093, 0.092, 0.87, 5.9], "900 K": [0.0056, 0.056, 0.54, 4.2]}}, "fermi_level_above_the_conduction_band_bottom_eV": {"300 K": [-0.1, -0.04, 0.03, 0.14], "600 K": [-0.29, -0.17, -0.04, 0.1], "900 K": [-0.5, -0.33, -0.15, 0.05]}, "conductivity_mass_in_electron_masses": {"300 K": [1.9, 1.9, 2.0, 2.7], "600 K": [2.7, 2.7, 2.8, 3.5], "900 K": [3.9, 3.9, 4.0, 4.7]}, "seebeck_mass_in_electron_masses": {"300 K": [1.9, 1.9, 2.0, 2.9], "600 K": [2.5, 2.5, 2.5, 2.8], "900 K": [2.6, 2.6, 2.7, 2.7]}, "highest_power_factor_over_relaxation_time_1e10_W_per_m_K2_s": {"300 K": 7.3, "600 K": 16, "900 K": 19}, "doping_at_that_power_factor_per_cm3": {"300 K": 6e+20, "600 K": 7e+20, "900 K": 1e+21}, "seebeck_coefficient_at_that_power_factor_microvolt_per_K": {"300 K": -105, "600 K": -161, "900 K": -182}, "gap_of_these_bands_eV": 3.7}, "ground_state": {"method": "r²SCAN+rVV10", "program": "dft", "energy_above_hull_meV_per_atom": 34, "magnetic_order": "none"}, "notes_on_the_results": {"notes": ["The bands are r²SCAN's, corrected by a fit to HSE06's own levels at 36 k-points. Near the edges the fit misses a point that is left out of it by about 1 meV, on average.", "The bands have a gap of 3.70 eV, against a gap of 2.09 eV in r²SCAN with spin–orbit coupling.", "Within 0.3 eV of their bottom, the conduction bands have minima at M (one valley), at M (one valley, 0.07 eV higher) and at Γ (one valley, 0.21 eV higher). Valleys with a barrier of under 15 meV between them count as one.", "The remaining notes are on the crystal's structure and ground state.", "The crystal lies 34 meV per atom above another structure of this formula, one built by analogy in space group C2."], "on_the_method": {"known_error": "In our only tests with gaps over 1 eV in r²SCAN, on three oxides and TiCoSb, whose gaps reach 2.2 eV, it fell short of all 14 measured coefficients, typically by a third."}}, "run_times": {"this_property": ["r²SCAN single point, 2 runs (15 atoms): 10 s (36 k-points) and 17 s (144 k-points) on 4 vCPUs (AMD EPYC).", "r²SCAN single point with band energies, 2 runs (15 atoms, 36 k-points): 17 s (bands at 27 k-points) and 22 s (bands at 54 k-points) on 4 vCPUs (AMD EPYC).", "r²SCAN+SOC single point with band energies, 3 runs (15 atoms, 36 k-points): from 13 s (bands at 6 k-points) to 32 s (bands at 52 k-points) on 16 vCPUs (AMD EPYC), summing to 66 s.", "Gaussian-process model of a hybrid's correction to the bands, 3 runs: 1 to 2 s each on 4 vCPUs, summing to 4 s.", "HSE06+SOC single point with band energies, 3 runs (15 atoms, 3×3×3 k-mesh, light settings): from 3.1 min (bands at 9 k-points) to 6.0 min (bands at 12 k-points) on 16 vCPUs (AMD EPYC), summing to 12 min.", "BoltzTraP2, band interpolation and Boltzmann transport (15 atoms, 20 bands, 42 irreducible k-points): 5 s on 4 vCPUs (Intel Xeon).", "BoltzTraP2, band interpolation and search for valleys (15 atoms, 20 bands, 42 irreducible k-points): 2 s on 4 vCPUs (Intel Xeon).", "Together these used 3.6 vCPU-hours."]}}